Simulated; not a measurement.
{"material": "amorphous Si₆₀Y₄₀ oxide", "family": "silicate glasses and oxynitrides", "design": {"base": "Si", "second": "Y", "second_percent": 40, "third": null, "third_percent": 0, "fourth": null, "fourth_percent": 0, "nitrogen": 0}, "nominal_atomic_percent": {"O": 64.29, "Si": 21.43, "Y": 14.29}, "method": "One cell of this glass, which learned potentials quenched from the melt and DFT then relaxed. One cell's values scatter about the glass's. Springs kept the hot anions from pairing. So fast a quench leaves more disorder than a real glass has, and the composition may really crystallise or unmix. VASP then calculated the cells in r²SCAN+rVV10 at one k-point, without spin. A cell counts as relaxed if no force is over 0.15 eV/Å. A learned potential proposes how the ions follow a strain or a field, and directions in which it slides are pinned. That can leave one cell's modulus a fifth too high. The moduli are Voigt's averages, an upper bound. Neighbours are counted within 1.32 times the cation's usual distance to its three nearest anions, and their means are over the cations. The mean bond length averages each kind of bond's median. The formation energy is from the elements' crystals and molecules, whose runs had their own cutoff and k-meshes, with no correction. The electrons' responses are plain r²SCAN's. The spectrum is of independent electrons on a finer mesh, with the empty bands raised by HSE06's shift. Tauc's line is fitted where α is 30,000 to 200,000 per cm, and no gap is given where it ends well below the cells' lowest transitions. The index is at 633 nm, from ε∞ in a finite field, with that spectrum's dispersion.", "check_against_measurements": {"summary": "Against measurements on dense films and bulk glasses of oxides and oxynitrides, this method's mean error, and its root-mean-square error in a change, were: density 1% low and 5% (45 cases); Young's modulus 18% low and 21% (29 cases); index 1% high and 3% (34 cases); dielectric constant κ 3% low and 37% (76 cases); Tauc gap 13% low and 23% (31 cases, and 1 with no value). Over amorphous materials of all sorts, they were 1% high and 2% for 50 bond lengths, and 1% high and 13% for 53 coordination numbers. No formation energy or thermal conductivity was compared.", "properties": {"density": {"bar": "met", "least_change_taken_as_resolved": "12%"}, "Young's modulus": {"bar": "missed, with an error in a change of 21% (23% among films), against a bar of 11% and 64% for predicting no change", "least_change_taken_as_resolved": "26%"}, "refractive index": {"bar": "missed, with an error in a change of 4.1% among films, against a bar of 3.5% and 19% for predicting no change", "least_change_taken_as_resolved": "7%"}, "dielectric constant κ": {"bar": "missed, with an error in a change of 37% (45% among films), against a bar of 15% and 90% for predicting no change", "least_change_taken_as_resolved": "45%"}, "Tauc gap": {"bar": "missed, with an error in a change of 23%, against a bar of 9% and 39% for predicting no change", "least_change_taken_as_resolved": "26%"}, "mean bond length": {"bar": "missed, with an error in a change of 2.7% among films, against a bar of 2% and 22% for predicting no change", "least_change_taken_as_resolved": "4%"}, "mean coordination number": {"bar": "missed, with an error in a change of 13% (15% among films), against a bar of 10% and 69% for predicting no change", "least_change_taken_as_resolved": "17%"}}}, "atoms_in_the_cell": {"O": 63, "Si": 21, "Y": 14}, "density_g_per_cm3": 3.665, "youngs_modulus_gpa": 103.202, "mean_coordination": 5.0, "mean_bond_length_angstrom": 1.989, "formation_energy_ev_per_atom": -3.335, "bulk_modulus_gpa": 79.123, "shear_modulus_gpa": 40.231, "failures": [], "structure_from_the_learned_potential": {"cubic_cell_side_angstrom": 10.883, "positions_angstrom": {"O": [[3.682, 7.673, 9.511], [10.784, 4.739, 7.276], [10.101, 9.032, 0.327], [7.996, 10.042, 10.228], [7.698, 8.835, 1.67], [3.668, 1.865, 4.582], [4.41, 7.976, 5.829], [10.29, 1.27, 7.499], [0.843, 2.543, 2.676], [8.292, 7.398, 10.315], [10.415, 7.09, 5.115], [1.41, 0.503, 9.982], [6.789, 7.696, 8.045], [6.779, 2.324, 2.929], [4.862, 1.425, 6.884], [1.893, 7.201, 6.938], [3.924, 10.151, 4.817], [10.823, 4.686, 3.608], [5.032, 4.855, 4.562], [0.267, 8.463, 2.821], [0.542, 9.533, 5.202], [2.191, 0.172, 3.177], [1.791, 3.168, 9.775], [6.347, 0.412, 8.732], [6.148, 8.966, 3.892], [7.86, 3.952, 10.55], [3.07, 3.253, 6.885], [8.958, 6.297, 2.427], [6.444, 5.152, 1.596], [3.013, 5.803, 0.466], [6.113, 10.014, 6.313], [7.162, 6.241, 5.17], [1.246, 9.156, 8.479], [3.575, 5.267, 8.743], [4.795, 0.441, 2.644], [8.977, 9.089, 4.518], [4.092, 9.916, 7.863], [5.247, 9.75, 10.591], [1.368, 6.589, 9.503], [3.779, 1.398, 9.429], [7.043, 3.463, 5.401], [10.195, 4.698, 9.762], [10.009, 3.995, 1.264], [5.312, 3.619, 10.6], [1.84, 9.035, 0.881], [8.363, 5.733, 8.196], [10.768, 1.161, 4.255], [9.197, 9.611, 7.451], [5.697, 4.947, 7.084], [6.587, 0.913, 0.641], [9.745, 2.064, 10.23], [9.138, 3.022, 4.021], [0.689, 5.976, 1.611], [4.551, 6.735, 2.718], [2.567, 5.933, 3.972], [2.858, 1.99, 0.92], [3.658, 4.105, 2.451], [6.236, 5.884, 9.846], [10.319, 7.125, 8.109], [7.769, 0.892, 4.705], [0.04, 0.035, 1.827], [0.765, 3.269, 5.391], [2.202, 0.837, 6.591]], "Si": [[10.487, 8.513, 4.354], [0.365, 9.374, 1.435], [5.363, 10.86, 7.518], [9.416, 3.55, 10.672], [10.765, 3.017, 4.056], [5.245, 9.179, 5.182], [7.65, 2.465, 4.268], [2.937, 6.267, 9.83], [6.481, 4.689, 0.091], [4.02, 5.358, 3.428], [9.975, 5.51, 8.408], [7.424, 6.71, 9.141], [10.196, 5.353, 2.226], [3.396, 1.837, 6.192], [2.431, 1.742, 10.249], [3.663, 0.478, 3.742], [0.795, 0.929, 2.946], [1.015, 7.573, 8.263], [6.307, 4.904, 5.577], [8.467, 8.771, 0.272], [6.448, 10.753, 10.305]], "Y": [[4.732, 6.907, 7.673], [8.555, 7.812, 6.51], [1.022, 5.523, 5.45], [10.113, 0.054, 9.225], [6.953, 10.782, 2.745], [2.423, 7.222, 2.058], [4.647, 3.365, 8.486], [1.788, 3.988, 1.099], [3.185, 9.819, 9.913], [5.043, 2.494, 1.6], [6.927, 6.918, 2.889], [2.341, 9.479, 6.424], [9.546, 0.102, 5.825], [0.906, 2.742, 7.59]]}}, "structure_relaxed_by_dft": {"cubic_cell_side_angstrom": 10.88, "positions_angstrom": {"O": [[3.676, 7.677, 9.515], [10.792, 4.737, 7.292], [10.105, 9.017, 0.317], [8.0, 10.031, 10.211], [7.705, 8.842, 1.665], [3.646, 1.864, 4.568], [4.419, 7.957, 5.813], [10.292, 1.255, 7.492], [0.849, 2.544, 2.68], [8.288, 7.386, 10.309], [10.429, 7.084, 5.115], [1.415, 0.509, 9.965], [6.79, 7.697, 8.033], [6.748, 2.334, 2.939], [4.858, 1.429, 6.871], [1.898, 7.205, 6.946], [3.918, 10.145, 4.819], [10.811, 4.682, 3.617], [5.05, 4.841, 4.563], [0.265, 8.466, 2.815], [0.547, 9.532, 5.192], [2.184, 0.161, 3.163], [1.791, 3.183, 9.782], [6.351, 0.421, 8.723], [6.152, 8.972, 3.884], [7.854, 3.949, 10.554], [3.061, 3.266, 6.876], [8.968, 6.322, 2.431], [6.448, 5.18, 1.591], [3.019, 5.798, 0.473], [6.113, 10.01, 6.308], [7.172, 6.246, 5.178], [1.227, 9.165, 8.482], [3.569, 5.271, 8.742], [4.792, 0.428, 2.641], [8.973, 9.081, 4.515], [4.091, 9.913, 7.864], [5.254, 9.746, 10.579], [1.363, 6.593, 9.51], [3.785, 1.416, 9.421], [7.062, 3.467, 5.42], [10.186, 4.711, 9.779], [9.997, 3.998, 1.277], [5.307, 3.619, 10.601], [1.848, 9.029, 0.874], [8.359, 5.723, 8.189], [10.75, 1.157, 4.244], [9.197, 9.598, 7.448], [5.698, 4.955, 7.092], [6.595, 0.912, 0.638], [9.749, 2.065, 10.229], [9.123, 3.016, 3.984], [0.701, 5.975, 1.623], [4.554, 6.731, 2.731], [2.574, 5.907, 3.984], [2.854, 1.976, 0.922], [3.671, 4.092, 2.454], [6.226, 5.879, 9.83], [10.31, 7.125, 8.112], [7.76, 0.891, 4.703], [0.034, 0.036, 1.81], [0.738, 3.255, 5.402], [2.203, 0.839, 6.593]], "Si": [[10.489, 8.507, 4.349], [0.37, 9.368, 1.427], [5.361, 10.861, 7.511], [9.412, 3.551, 10.68], [10.749, 3.01, 4.053], [5.243, 9.172, 5.175], [7.637, 2.467, 4.268], [2.934, 6.268, 9.835], [6.475, 4.694, 0.091], [4.03, 5.342, 3.435], [9.972, 5.511, 8.416], [7.418, 6.705, 9.129], [10.197, 5.359, 2.233], [3.39, 1.848, 6.182], [2.432, 1.751, 10.242], [3.654, 0.468, 3.737], [0.789, 0.926, 2.937], [1.007, 7.576, 8.268], [6.317, 4.906, 5.588], [8.472, 8.761, 0.263], [6.459, 10.75, 10.293]], "Y": [[4.724, 6.921, 7.674], [8.547, 7.808, 6.49], [1.029, 5.507, 5.461], [10.118, 0.042, 9.216], [6.959, 10.783, 2.742], [2.442, 7.222, 2.067], [4.644, 3.382, 8.485], [1.802, 3.987, 1.114], [3.188, 9.82, 9.923], [5.037, 2.469, 1.585], [6.927, 6.929, 2.888], [2.331, 9.482, 6.434], [9.532, 0.101, 5.827], [0.9, 2.734, 7.601]]}}, "run_times": ["melt and quench on the learned potential PET-MAD-S 1.6 (with VASP's single points, to correct its pressure), 6 runs (98 atoms): 3,330 to 7,693 s each on 4 vCPUs (AMD EPYC, Intel Xeon).", "r²SCAN+rVV10 relaxation in VASP, 6 runs (98 atoms): 235 to 2,274 s each on 16 vCPUs (AMD EPYC, Intel Xeon).", "r²SCAN response to a field in VASP, 4 runs (98 atoms): 1,045 to 2,505 s each on 16 vCPUs (AMD EPYC).", "r²SCAN+rVV10 force constants in VASP, 4 runs (98 atoms): 456 to 819 s each on 16 vCPUs (AMD EPYC, Intel Xeon).", "r²SCAN+rVV10 elastic constants in VASP, 5 runs (98 atoms): 808 to 1,265 s each on 16 vCPUs (AMD EPYC, Intel Xeon).", "HSE06 levels in VASP, 4 runs (98 atoms): 163 to 235 s each on 16 vCPUs (AMD EPYC, Intel Xeon).", "r²SCAN optical spectrum in VASP, 4 runs (98 atoms): 600 to 787 s each on 16 vCPUs (AMD EPYC).", "r²SCAN+rVV10 elastic constants in VASP, with no result: 1,399 s on 16 vCPUs (AMD EPYC)."]}